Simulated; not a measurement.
{"formula": "Rb6ZrF12", "space_group": "R-3", "property": "relaxed structure and formation energy", "method": {"name": "r²SCAN", "program": "dft", "known_error": "On oxides and halides in our tests, it missed measured formation enthalpies by 0.07 eV per atom and volumes by 1% on average. Its competing phases and elements may have used any of our builds. Put on one zero, their energies agreed within 0.13 meV per atom in nine of ten, but about one magnetic run in fifty ended in another state."}, "notes": ["The hull is built from a list of measured and predicted phases of these elements, in the same method. Most of those were relaxed by a learned potential and then loosely by DFT, which in a few left the potential's cell as it was.", "In our tests the cohesive energies of 22 transition metals missed by 0.4 eV per atom on average, and a compound carries its elements' errors in proportion.", "The states at the Fermi level are averaged over about 0.1 eV.", "A label such as F1 counts that element's sites, in the structure's order.", "The formation energy is relative to bcc Rb, ω-Zr (lower in r²SCAN than its usual form) and F₂ molecules.", "Our list of phases has no other structure of this formula, so none was compared.", "r²SCAN can give a metal moments that are too large, or that the real one lacks, and can choose the wrong order."], "caution": "Some of these results are doubtful; see the notes after them.", "values": {"formation_energy_eV_per_atom": -2.924, "energy_above_hull_meV_per_atom": 70, "cohesive_energy_eV_per_atom": 4.02, "band_gap_eV": 0.0, "states_at_fermi_level_per_eV_per_atom": 0.76, "unenhanced_sommerfeld_coefficient_mJ_per_K2_per_mol_of_atoms": 1.8, "density_g_per_cm3": 3.27, "volume_Å3_per_atom": 22.24, "magnetic_order": "ferromagnetic", "kind_of_order_is_decided_in_this_method": false, "net_moment_μB_per_formula_unit": 2.0, "dimensions_of_bonding": 3, "is_polar": false, "nearest_neighbours_Å": {"Zr–F": 2.02, "F–F": 2.38, "Rb–F": 2.73}, "neighbours": {"Rb": "7 F at 2.73 to 3.04 Å", "Zr": "6 F at 2.02 Å [ZrF₆ octahedron]", "F1": "1 Zr at 2.02 Å and 3 Rb (1 at 2.87, 1 at 2.95 and 1 at 3.04 Å)", "F2": "1 F at 2.38 Å and 4 Rb at 2.73 to 2.80 Å"}, "lowest_mixture_of_other_formulas": [{"formula": "Rb3ZrF7", "space_group": "Cm", "share_of_atoms": 0.579, "formation_energy_eV_per_atom": -3.538, "structure_is_by_analogy": true}, {"formula": "RbF2", "space_group": "I4/mmm", "share_of_atoms": 0.316, "formation_energy_eV_per_atom": -2.038, "structure_is_from": "Alexandria"}, {"formula": "RbF", "space_group": "Fm-3m", "share_of_atoms": 0.105, "formation_energy_eV_per_atom": -2.87, "structure_is_from": "the Materials Project"}], "energy_above_that_mixture_meV_per_atom": 70}, "structure": {"cell": {"a": 11.626, "c": 10.828}, "sites": [["Rb", "18f", 0.0681, 0.4773, 0.3173], ["Zr", "3a", 0, 0, 0], ["F", "18f", 0.0427, 0.1616, 0.8971], ["F", "18f", 0.0742, 0.2551, 0.3925]], "relaxed_in": "r²SCAN", "before_relaxation": {"source": "a calculated one from the Alexandria database", "space_group": "R-3", "cell": {"a": 11.82, "c": 11.038}, "sites": [["Rb", "18f", 0.0714, 0.4771, 0.3187], ["Zr", "3a", 0, 0, 0], ["F", "18f", 0.0456, 0.1619, 0.8973], ["F", "18f", 0.0706, 0.2532, 0.3943]]}}, "notes_on_the_results": {"notes": ["DFT reaches this structure both by itself and after a learned potential has taken the relaxation's first steps. No distortion of lower symmetry was looked for, except any that an order of spins or orbitals brings, so the crystal may be unstable against one.", "The magnetic order is undecided, since the lowest states are too close to rank with confidence.", "Any gap is under 0.05 eV. Its Fermi level lies less than 0.1 eV above a gap of about 1.1 eV, with 1 electron between them for every 19 atoms, and less than 0.1 eV below a gap of about 5.5 eV, with 2 holes between them for every 19 atoms. The crystal's carriers and moments are those of holes in its anions' p bands. A functional without exact exchange spreads such holes too far, and so can a hybrid on the same symmetric structure. A real crystal would probably trap them, on single anions or in bonds between two, and not be a magnetic metal."]}, "run_times": {"relaxation_and_ground_state": ["The learned potential PET-MAD, first guess at the structure, which DFT may not use (19 atoms): 12 s on 4 vCPUs (Intel Xeon).", "r²SCAN single point, 3 runs (19 atoms): from 17 s (81 k-points, light settings) to 18 s (3×3×3 k-mesh, spin-polarised) on 4 vCPUs (Intel Xeon), summing to 53 s.", "r²SCAN single point, 12 runs (spin-polarised): from 8 s (19 atoms, 100 k-points, light settings) to 65 s (19 atoms, 250 k-points) on 16 vCPUs, summing to 6.1 min.", "r²SCAN relaxation, 2 runs (19 atoms, spin-polarised): 11 s (100 k-points, 7 steps) and 12 s (54 k-points, 4 steps) on 16 vCPUs.", "r²SCAN single point, 4 runs (spin-polarised, light settings): from 29 s (38 atoms, 50 k-points) to 7.1 min (19 atoms, 81 k-points) on 16 vCPUs (Intel Xeon), summing to 11 min.", "r²SCAN single point with band energies, 2 runs (19 atoms, 250 k-points, spin-polarised): 19 s (bands at 18 k-points) and 30 s (bands at 111 k-points) on 16 vCPUs.", "Together these used 5.1 vCPU-hours."]}}